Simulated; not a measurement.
{"formula": "B6O", "space_group": "R-3m", "property": "the elastic constants, and the bulk, shear and Young's moduli", "method": {"name": "small strains, starting from the crystal as relaxed in rev-vdW-DF2", "program": "VASP 6.6.1", "run_in": "rev-vdW-DF2", "as_run": ["VASP strained the relaxed crystal, in rev-vdW-DF2."], "in_general": "The cell is strained slightly along each independent direction, its atoms are relaxed, and the elastic constants are read from the stresses, in the ground state's own method and magnetic order. The moduli are Hill's means for a dense polycrystal at 0 K. They say how a perfect crystal gives at first, and nothing of when it yields or breaks. Our DFT code, VASP or ABINIT gives the forces and stresses, and our own scripts fit the constants to them. Outside our DFT code they also relax the atoms, and they correct VASP's stress for its cutoff."}, "notes": ["VASP strained the relaxed crystal, in rev-vdW-DF2."], "values": {"bulk_modulus_in_GPa": 229, "shear_modulus_in_GPa": 206, "Young's_modulus_in_GPa": 475}, "structure": {"cell": {"a": 5.383, "c": 12.279}, "sites": [["B", "18h", 0.1105, 0.8895, 0.3873], ["B", "18h", 0.1582, 0.8418, 0.1403], ["O", "6c", 0, 0, 0.1212]], "relaxed_in": "rev-vdW-DF2", "starting_structure": "a measured one from the Crystallography Open Database"}, "notes_on_the_results": {"notes": ["Elastic constants in GPa (atoms relaxed under strains of about 1%, x along a and y in the plane of a and b): C₁₁ = 585, C₁₂ = 125, C₁₃ = 52.4, C₃₃ = 460, C₄₄ = 176, C₁₄ = 23.7.", "A polycrystal, by Hill's mean: bulk modulus 229 GPa, shear modulus 206 GPa, Young's modulus 475 GPa, Poisson's ratio 0.15."]}, "run_times": {"this_calculation": ["The learned potential PET-OMat, finite-difference Hessian to precondition DFT's relaxation, 4 runs (14 atoms): 8 to 10 s each on 4 vCPUs (Intel Xeon), summing to 37 s.", "VASP, rev-vdW-DF2 relaxation in a fixed cell for the elastic constants, 4 runs (14 atoms, 6×6×6 k-mesh, 3 steps): 1.8 to 2.6 min each on 16 vCPUs, summing to 8.5 min.", "Together these used 2.3 vCPU-hours."]}}